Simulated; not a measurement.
{"formula": "Ho7Co6Sn23", "space_group": "P-3m1", "property": "Mössbauer parameters", "of": {"nucleus": "119Sn"}, "method": {"name": "r²SCAN", "program": "our DFT code", "known_error": "In our tests its isomer shifts missed 27 measured ones by 0.12 mm/s on average, and its splittings were typically a quarter off, and too large for tin(II)."}, "notes": ["The parameters are for atoms at rest. Velocities are for the γ ray of 23.87 keV. The splitting has the sign of eQVzz, for the excited level's tabulated quadrupole moment Q of −132 mb (Stone, IAEA, INDC(NDS)-0833, 2021). A site's number counts its element's sites in the structure's order.", "The isomer shift is against CaSnO₃ or SnO₂, from the density at the nucleus by a straight line that is fitted to the measured shifts of 27 sites. How well it ranks similar crystals hasn't been tested. Any hyperfine field from the 4f moments of Ho is left out.", "Spin–orbit coupling is left out, which can move the gradients at and beside Sn. In our tests it moved some heavy elements' by next to nothing, and Bi's in Bi₂Se₃ by over half.", "Where the asymmetry is near 1, the signs and Vzz's axis say little.", "The remaining notes are on the crystal's structure and ground state.", "Ho is calculated as trivalent, with its 4f electrons held in the core, so their moment and levels are left out. Its PAW file is pslibrary's, regenerated with an added f projector that was set by agreement with VASP.", "r²SCAN puts the magnetic metals Cr, Fe and Co too low in energy beside many of their compounds, so one that has been made can seem unstable, most of all where that element is among its competing phases. r²SCAN puts grey tin, the reference for Sn, about 0.1 eV per atom too far below white tin, the metal (against the real difference in Mehl et al., arXiv:2010.07168). So a metal's formation energy can be about 0.1 eV too high for each Sn atom, as our fit to measured intermetallics also finds, with a wide scatter. That changes its energy above the hull only where elemental Sn is a competing phase.", "The ground state's values with spin–orbit coupling are our DFT code's without it, plus the changes that VASP finds in r²SCAN, since our DFT code can't add it with our PAW files that hold 4f electrons in the core."], "structure": {"cell": {"a": 9.644, "c": 9.82}, "sites": [["Ho", "1a", 0, 0, 0], ["Ho", "6i", 0.4786, 0.5214, 0.3067], ["Co", "6i", 0.1675, 0.8325, 0.8029], ["Sn", "1b", 0, 0, 0.5], ["Sn", "2d", "1/3", "2/3", 0.1157], ["Sn", "2d", "1/3", "2/3", 0.8207], ["Sn", "6g", 0.3469, 0, 0], ["Sn", "6i", 0.1171, 0.8829, 0.2757], ["Sn", "6i", 0.2193, 0.7807, 0.5486]], "relaxed_in": "r²SCAN", "starting_structure": "a measured one from the Crystallography Open Database"}, "values": {"sites": {"Sn1": {"isomer_shift_mm_per_s": 2.23, "quadrupole_splitting_mm_per_s": 0.08, "Vzz_1e21_V_per_m2": -0.92, "asymmetry": 0, "Vzz_axis": "along c"}, "Sn2": {"isomer_shift_mm_per_s": 2.2, "quadrupole_splitting_mm_per_s": 1.04, "Vzz_1e21_V_per_m2": -12.6, "asymmetry": 0, "Vzz_axis": "along c (towards a neighbouring Sn)"}, "Sn3": {"isomer_shift_mm_per_s": 2.0, "quadrupole_splitting_mm_per_s": -0.67, "Vzz_1e21_V_per_m2": 8.07, "asymmetry": 0, "Vzz_axis": "along c (towards a neighbouring Sn)"}, "Sn4": {"isomer_shift_mm_per_s": 2.1, "quadrupole_splitting_mm_per_s": 2.15, "Vzz_1e21_V_per_m2": 22.6, "asymmetry": 0.98}, "Sn5": {"isomer_shift_mm_per_s": 2.07, "quadrupole_splitting_mm_per_s": 1.5, "Vzz_1e21_V_per_m2": -15.9, "asymmetry": 0.94, "Vzz_axis": "at right angles to c"}, "Sn6": {"isomer_shift_mm_per_s": 2.18, "quadrupole_splitting_mm_per_s": -2.2, "Vzz_1e21_V_per_m2": 26.3, "asymmetry": 0.24, "Vzz_axis": "at 84° to its shortest bond (to Co)"}}, "mean_isomer_shift_mm_per_s": 2.12}, "ground_state": {"method": "r²SCAN", "program": "our DFT code", "energy_above_hull_meV_per_atom": 8, "magnetic_order_without_4f_moments": "none"}, "notes_on_the_results": {"notes": ["At Sn4 the asymmetry is so near 1 that the quadrupole splitting and Vzz have no sign.", "By Löwdin's projections, Sn4's valence shell holds 1.46 s and 2.62 p electrons, of which the p orbital along the axis of Vzz holds 1.02 electrons, and the two across it 0.80 each on average; Sn5's valence shell holds 1.44 s and 2.68 p electrons, of which the p orbital along the axis of Vzz holds 1.00 electrons, and the two across it 0.84 each on average; Sn6's valence shell holds 1.45 s and 2.66 p electrons, of which the p orbital along the axis of Vzz holds 0.69 electrons, and the two across it 0.99 each on average. These counts move charge from anions to cations, so they compare only between sites with like neighbours, and to about 0.03 electron. In our tests such counts followed large changes of a gradient, but not always those of about 10%. In a few test crystals an s electron was worth about +3.6 mm/s of shift, and a p electron −0.4."]}, "run_times": {"this_property": ["Our DFT code, r²SCAN single point with electric field gradients, 2 runs (36 atoms): 24 s (5×5×5 k-mesh) and 63 s (144 k-points) on 16 vCPUs.", "Our DFT code, r²SCAN single point (36 atoms, 5×5×5 k-mesh): 40 s on 16 vCPUs (AMD EPYC).", "Together these used 34 vCPU-minutes."]}}